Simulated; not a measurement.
{"formula": "CsThBS4", "space_group": "P2_1/m", "property": "band gap", "method": {"name": "HSE06, without phonons or spin–orbit coupling, but for the values that name the coupling", "program": "dft", "known_error": "In our tests on 150 semiconductors to which it gave 1 to 4 eV, HSE06 missed the measured gap by 0.3 eV on average, and was up to about 1 eV too narrow in ionic ones."}, "notes": ["HSE06's band edges were sought on its k-mesh, at points where the ground state's bands lie at or near their edges, and where its own levels pointed to a narrower gap. So a place that symmetry doesn't fix is usually taken from those bands, and is only rough.", "The change that spin–orbit coupling makes to the gap is from HSE06 made self-consistent with it.", "Coordinates of k are in the reciprocal axes of the conventional cell."], "structure": {"cell": {"a": 5.996, "b": 6.489, "c": 9.158, "beta": 105.02}, "sites": [["Cs", "2e", 0.2394, 0.25, 0.4308], ["Th", "2e", 0.6889, 0.25, 0.9543], ["B", "2e", 0.1465, 0.25, 0.824], ["S", "2e", 0.171, 0.25, 0.0433], ["S", "2e", 0.8399, 0.25, 0.6966], ["S", "4f", 0.3149, 0.0065, 0.7884]], "relaxed_in": "r²SCAN+rVV10", "starting_structure": "a calculated one from the Alexandria database"}, "values": {"band_gap_eV": 3.29, "gap_type": "indirect", "valence_top_at": "near k = (0.13, 0, −0.43)", "conduction_bottom_at": "near k = (0.34, 0, −0.14)", "least_direct_gap_eV": 3.38, "least_direct_gap_at": "near k = (0.17, 0, −0.5)", "band_gap_with_spin_orbit_eV": 3.26, "least_direct_gap_with_spin_orbit_eV": 3.38}, "ground_state": {"method": "r²SCAN+rVV10", "program": "dft", "energy_above_hull_meV_per_atom": 0, "band_gap_eV": 2.79, "band_gap_with_spin_orbit_eV": 2.77, "magnetic_order": "none"}, "run_times": {"this_property": ["HSE06 single point with band energies, 2 runs (14 atoms): 14 s (24 k-points, bands at 8 k-points) and 18 s (12 k-points, bands at 3 k-points) on 16 vCPUs.", "HSE06+SOC single point with band energies (14 atoms, 12 k-points, bands at 3 k-points): 90 s on 16 vCPUs (Intel Xeon).", "Together these used 33 vCPU-minutes."]}}